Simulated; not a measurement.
{"film": "amorphous In–Hf oxide (In:Hf = 5:1)", "defect": "an oxygen vacancy", "series": "Oxygen vacancies in amorphous In–Hf oxide (In:Hf = 5:1), from site to site", "method": "Plane-wave PAW DFT in our DFT code, at the one k-point (¼, ¼, ¼) and at the film's own fixed lattice. r²SCAN found the structures, with the middle of a smooth cutoff at 330 eV in the searches and then at 540 eV. HSE06, DD-PBE0 and HISS are single points at those structures, at 510 eV. DD-PBE0 has 1/ε∞ = 0.243 of exact exchange, by the film's calculated ε∞, and HISS is a double range-separated hybrid. An even number of electrons was relaxed without spin, and then tested for a lower magnetic state in r²SCAN, but in the hybrids only at saddles with a narrow gap. \"HSE06, relaxed\" is no single point, but has each structure converged again in HSE06. At each charge DFT relaxed starting structures about the site, and for a full shell that stayed there a learned potential proposed more. The lowest form at the site was taken, which needn't be the lowest in the cell. Where hops were searched, it then settled, step by step, into any lower minimum that it reaches with its electrons kept, either over less than 0.2 eV or, if that minimum is no hop away, by a way no higher than its lowest hop. Values are for the settled form unless they say otherwise. A vacancy lies at that O site of the perfect film which is left over when all O are matched to those by the least movement, so it can move while trapped electrons stay on some of the same metals. An ionised one often settles at another site, and its main level then includes that move. Annealing, which wasn't done, would let an ionised one find lower sites and the glass close up further about it, and so raise its levels. Where no other start held two electrons, some moved metals or an O by 1 to 3 Å to make room for them, and how fast such a form arises is unknown. A formation energy has the Fermi level at the conduction edge, counts O from ½O₂ and H from ½H₂ at rest, and has Kumagai and Oba's correction for a charge's images. A level (q/q′) is the Fermi level at which those charges tie. Levels are counted from the same method's conduction edge in the perfect cell, with its atoms at rest, so a negative one is in the gap and a positive one in the band. That edge is at Γ, from a 2×2×2 mesh. Electrons that spread over more than a quarter of the atoms are the band's, and give no value. Atoms' shares and charges, lengths and harmonic wavenumbers are r²SCAN's. A free energy adds the ideal gas and three modes for each atom that comes or goes, and no other change in the film's vibrations or edges. To see whether the glass itself had relaxed, each full shell's form was undone, with any missing O put back in the best of up to 25 holes. A form one hop away wasn't, and may include such a gain. It's the end of one of the lowest few hops, and others may end lower. A metal counts as bonded to O and to H within 2.65 and 2.45 Å for In and 2.75 and 2.45 Å for Hf. A bond to O is broken or made if it passes that by 0.15 Å on both sides. Coordinates are in Å from the O, the vacant site, the H or the middle of two H.", "film's_making": "The film is modelled by 6 cubic and periodic cells of 155 atoms, with no surface and no hydrogen of their own. They're fully oxidised (In at +3, Hf at +4), so no cation dopes them, and they have no carriers. A learned potential cooled each from a melt, at 30 K/ps from 1,900 to 700 K, at no pressure. Its cations began mixed at random, and cells so small can't show whether they would separate. 5 more of this film's cells were dropped for beginning to crystallise. r²SCAN relaxed the cells to zero pressure, though a cube keeps a shear stress, mostly of 1 to 2 GPa, and aged them: it put a vacancy (neutral, and +2) or a proton at each O, or a hydride beside each metal atom, relaxed, undid that and relaxed again, and kept forms that were over 0.04 eV lower with no O–O or metal–metal bond. A wider search can still find lower ones. A sputtered or ALD film isn't made so, and its structure may differ.", "known_errors": "A random sample of defects was repeated, across some tens of amorphous oxides of In or Sn with various other cations. At the same structures, 34 r²SCAN levels differed in VASP by 0.03 eV, and 70 formation energies by 0.05 (root mean squares; 2 and 4% of the gap). From each method's conduction edge, 136 levels lay on average 0.53 eV higher in r²SCAN than in the RPA with G₀W₀'s edge, and 0.38 higher in HSE06 (20 and 14% of G₀W₀'s gap). DD-PBE0's and HISS's differed from the RPA's by 2 and 4% of it (root mean squares), though their gaps are 19 and 23% wider. None of those was a one-electron level, or that of a hydroxyl's own search. The following tests are of the same methods in amorphous In–Ga–Zn oxides, and not in this film. At 34 sites r²SCAN's search was repeated with twice the effort and another seed. Of their 60 forms, 49 kept their energy within 0.05 eV. Seven came out lower, by up to 0.4 eV (about 30% of r²SCAN's gap), and four higher, by up to 0.75. Forms in five compositions were relaxed again in cells eight times as large, in r²SCAN at the lower cutoff and with no new search. Some bare vacancies then gave their electrons to the band, and fell by 0.4 to 1.5 eV (30% of r²SCAN's gap or more), so the small cell can hold forms that a film wouldn't. They were all three neutral ones whose filled level lay within 0.3 eV of the conduction edge, three of 13 from there to 0.7, and seven of nine at +1 within 0.6, but none of 13 deeper forms. With electrons kept at the defect, 39 levels moved by 0.05 eV (root mean square; 4% of that gap), and 81 formation energies by 0.06, but 20 others, in which more than five atoms move over 0.5 Å, by 0.18 (15%). Where the ionised vacancy barely stays at its site, how far it settles depends on the search. ", "lab_check": "Nothing that this method gives for defects in this film has been checked against measurements. Against six measured amorphous oxides with Sn or Mg, HSE06's gaps were on average 31% too narrow, and HISS's and DD-PBE0's 12 and 15% off (root mean squares). What follows is of the same method in oxides of In, Ga and Zn alone. We found no measured thermodynamic level or formation energy of this defect in an amorphous film, so those and their trends with composition are unchecked. In crystalline ZnO, each method makes the vacancy deep, with no stable +1 charge, as is observed. Its filled level's depth there was 32% (1.0 eV) less than its absorption peak's energy in HSE06, which misses our bar of 0.8 eV, and 9 to 11% less in DD-PBE0 and HISS. With no bar set, 53 neutral vacancies' filled levels in amorphous InGaZnO₄ were compared with the mean optical depths of states in two sorts of transistor, which were put down to vacancies only by comparison with DFT. On average HSE06's were 17 and 31% too shallow, DD-PBE0's 36 and 13% too deep, and HISS's within 15%. HSE06's gap of amorphous InGaZnO₄ is 21% under measured ones, and DD-PBE0's and HISS's are 8 to 9% over.", "cell": {"atoms": "In50 Hf10 O95", "side_Å": 12.74, "film's_density_g/cm³": 7.47}, "site": "cell 4, site 113 (In4), an O that was chosen at random, apart from its cell's others", "that_O_in_the_perfect_film": {"its_metals_(and_how_many_O_each_has)": "In at 2.15 Å (5 O), In at 2.17 Å (6 O), In at 2.20 Å (6 O), In at 2.35 Å (6 O)", "Bader_charge_e": -1.3, "electron's_potential_energy_over_the_mean_at_O_eV": -0.12, "atoms_within_3.5_Å_xyz": "O 0.00 0.00 0.00; In 0.19 -2.08 0.48; In -1.43 0.70 1.47; In -0.92 0.44 -1.95; In 1.19 2.02 0.06; O -2.41 1.11 -0.43; O 0.35 2.32 -1.78; O 2.19 -1.88 0.71; O -0.51 -0.80 2.82; O -0.45 2.69 1.29; O 0.08 -2.68 -1.53; O 2.44 1.23 1.51; O 0.68 -0.10 -3.19; O 2.85 1.26 -1.23; O -2.96 -1.00 1.36; In 3.43 -0.33 0.25; O -2.40 -1.11 -2.27"}, "cell's_gap_eV": {"r²SCAN": 1.6, "HSE06": 2.51, "DD-PBE0": 3.15, "HISS": 3.37, "HSE06, relaxed": 2.57}, "calculated_static_permittivity_in_the_correction": 18.2, "charges": [{"charge": "+2", "starting_structures": "29, of which 1 went to another place or bonding", "film's_change": {"furthest_move": "O by 1.39 Å", "move_over_0.5_Å": "3 O", "bonds_broken": "3 In–O", "bonds_made": "2 In–O"}, "atoms_within_3.5_Å_xyz": "In 0.14 -2.15 0.59; O -2.04 0.80 -0.52; O -0.49 -0.78 2.08; In -1.57 0.99 1.53; In -0.99 0.27 -2.26; O -0.21 -2.00 -1.48; In 1.35 2.32 -0.01; O 0.32 2.16 -1.77; O 2.13 -1.82 0.52; O -0.17 2.66 1.35; O 2.43 1.26 1.47; O 2.87 1.33 -1.25; In 3.42 -0.27 0.27", "formation_energy_eV": {"r²SCAN": 3.22, "HSE06": 3.21, "DD-PBE0": 3.8, "HISS": 4.17, "HSE06, relaxed": 3.21}, "of_which_the_images'_correction_in_r²SCAN_eV": 0.28, "a_lower_form_one_hop_away": {"hop": "the vacancy moves", "barrier_in_r²SCAN_eV": 1.09, "formation_energy_eV": {"r²SCAN": 2.54, "HSE06": 2.64, "DD-PBE0": 3.23, "HISS": 3.66, "HSE06, relaxed": 2.69}}}, {"charge": "+1", "starting_structures": "4, of which 4 gave electrons to the conduction band", "no_form": "r²SCAN found none here, and the hybrids weren't tried."}, {"charge": "0", "starting_structures": "34, of which 7 gave electrons to the conduction band", "trapped_electrons": {"of_the_highest_filled_level": "In with 3 O has 24% (and gains 0.79 e), In with 5 O has 8% (and gains 0.22 e)", "closest_of_those_metals": "In–In at 3.10 Å, against 3.37 in the perfect film"}, "film's_change": {"furthest_move": "In by 0.40 Å", "bonds_broken": "1 In–O"}, "atoms_within_3.5_Å_xyz": "In -0.01 -1.82 0.22; In -1.41 0.64 1.48; In -0.97 0.41 -2.05; O -2.30 1.05 -0.45; In 1.26 2.31 0.04; O 2.00 -1.83 0.71; O 0.30 2.27 -1.76; O -0.45 2.66 1.27; O -0.54 -0.74 2.91; O 2.37 1.25 1.47; O 0.71 -0.12 -3.16; O 0.10 -2.84 -1.63; O 2.83 1.32 -1.22; In 3.35 -0.35 0.20; O -3.02 -1.04 1.36", "trapped_electrons'_Kohn–Sham_level_eV": {"r²SCAN": -0.72, "HSE06": -1.2, "DD-PBE0": -1.81, "HISS": -1.65, "HSE06, relaxed": -1.24}, "formation_energy_eV": {"r²SCAN": 3.84, "HSE06": 3.54, "DD-PBE0": 3.55, "HISS": 3.99, "HSE06, relaxed": 3.54}}], "level_(+2/0)_from_the_conduction_edge_eV": {"r²SCAN": 0.31, "HSE06": 0.17, "DD-PBE0": -0.13, "HISS": -0.09, "HSE06, relaxed": 0.16}, "that_level_with_the_lower_forms_one_hop_away_eV": {"r²SCAN": 0.65, "HSE06": 0.45, "DD-PBE0": 0.16, "HISS": 0.17, "HSE06, relaxed": 0.43}, "stable_charge_at_the_conduction_edge,_before_any_hop": {"r²SCAN": "+2", "HSE06": "+2", "DD-PBE0": "0", "HISS": "0", "HSE06, relaxed": "+2"}, "those_methods_agree_on_it": false, "notes": ["In DD-PBE0 and HISS, the other charge is the stable one after that hop."], "note_on_the_runs": "A run of rough relaxations has up to four, with the time of all and the steps of the longest.", "run_times": ["rough r²SCAN relaxations of a search, in our DFT code, 30 runs (154 to 155 atoms): 69 to 1,665 s each on 4 vCPUs (AMD EPYC, Intel Xeon).", "relaxations with a learned potential, and not DFT, 2 runs (154 atoms): 7 s each on one shared H100.", "r²SCAN relaxation and single point, in our DFT code, 3 runs (154 to 155 atoms): 322 to 450 s each on 8 vCPUs (AMD EPYC, Intel Xeon).", "single points in HSE06, DD-PBE0, HISS, with the search for lower states, in our DFT code, 2 runs (154 atoms): 888 to 2,245 s each on 16 vCPUs (AMD EPYC, Intel Xeon).", "HSE06 relaxation and single point, in our DFT code, 2 runs (154 atoms): 1,220 to 1,354 s each on 16 vCPUs (Intel Xeon).", "the molecule O₂ in each method, in our DFT code (2 atoms): 53 s on one H200.", "r²SCAN force constants by finite differences, in our DFT code (155 atoms): 305 s on 8 vCPUs (Intel Xeon).", "single points in HSE06, DD-PBE0, HISS, with the search for lower states, in our DFT code (155 atoms): 56 s on one H100.", "HSE06 relaxation and single point, in our DFT code (155 atoms): 23 s on one H100.", "single points in r²SCAN, HSE06, DD-PBE0, HISS, with the search for lower states, in our DFT code (155 atoms): 185 s on one H100.", "single points in HSE06, with the search for lower states, in our DFT code (155 atoms): 44 s on one H100."]}